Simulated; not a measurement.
{"material": "amorphous Ga₀.₇Al₀.₃O₁.₀₉N₀.₂₇ on GaN", "family": "amorphous insulators on GaN and silicon carbide", "design": {"channel": "GaN", "host": "Ga", "guest": "Al", "share": 0.3, "nitrogen": 0.2}, "what": "one periodic stack of amorphous Ga₀.₇Al₀.₃O₁.₀₉N₀.₂₇ and GaN(0001), with two interfaces", "formula": "Al17Ga160H18N137O69", "method": "Quenched from the melt with the learned potential PET-MAD, and partly relaxed in r²SCAN with the channel's inner planes held. The barriers use this stack's line-up, HSE06 edges for the channel, and dielectric-dependent PBE0 edges for the vibrating glass. The channel is two mirrored halves, whose backs are capped with hydrogen and face each other across a gap.", "check_against_measurements": {"summary": "Barriers for holes were compared with 18 photoemission values from three groups, mostly of simple oxides on GaN. A change of insulator within one group's values was 0.63 eV off, against 1.03 eV for predicting no change, but among the metal oxides alone it was hardly better than predicting no change. Barriers for electrons failed the same check (1.6 eV off, no better than no change), and oxynitrides, the interface's own dipole and the other properties are unchecked.", "properties": {"barrier for holes": {"bar": "missed, with an error in a change of 0.63 eV, where 0.5 was allowed and predicting no change gives 1.03", "least_change_taken_as_resolved": "0.65 eV"}}, "failed": {"barrier for electrons": "an error in a change of 1.63 eV, against a bar of 0.50 and 1.60 for predicting no change"}}, "known_limit": "Against 12 measured cases on GaN and SiC, ten of this method's conduction edges were within about 0.8 eV, as often high as low. MgO's was about 3 eV too low, and that of an oxide of Al and Ti 1.5 eV too high. So a change in the barrier for electrons between insulators was no better than predicting none.", "caveats": ["By our own rule, a cell is partly crystallised if its cations' strongest Bragg peak is over half a perfect crystal's. Glassy ones have 0.15 to 0.4 of it, and some lie between.", "The hybrid's gaps of these glasses can miss those of real films by about 2 eV either way. Silica's is 9.9 eV against a measured 8.9 (Afanas'ev and Stesmans, 2000), and MgO's barriers on GaN are 2.3 eV for holes and 0.1 for electrons, against a measured 1.2 and 2.8 (Supardan and colleagues, 2019)."], "against_photoemission": "This very pair wasn't compared. In the check's Ga₂O₃ on GaN, the insulator's conduction edge over the channel's valence edge is 0.38 eV below one group's measured value, and the barrier for holes is within 0.1 eV of one group's measured value. Nitrogen moves the valence edge, and this design may miss by another amount.", "quench_ps": 14.1, "partly_crystallised": false, "strongest_bragg_peak_of_the_cations": 0.305, "barriers_ev": {"electrons": 0.657, "holes": 0.528}, "r2scan_gap_at_one_k_point_ev": 1.213, "largest_force_left_ev_angstrom": 0.082, "structure_from_learned_potential": {"lattice_angstrom": [[9.567, 5.524, 0.0], [-9.567, 5.524, 0.0], [0.0, 0.0, 48.081]], "sites_fractional": [["Ga", 0.0006, 0.4973, 0.582], ["Ga", 0.1669, 0.8343, 0.5805], ["Ga", 0.9962, 0.9948, 0.586], ["Ga", 0.1624, 0.3254, 0.588], ["Ga", 0.332, 0.6631, 0.5853], ["Ga", 0.3373, 0.1685, 0.5832], ["Ga", 0.5045, 0.4958, 0.5835], ["Ga", 0.6637, 0.8243, 0.583], ["Ga", 0.4916, 0.9956, 0.5852], ["Ga", 0.6661, 0.3295, 0.582], ["Ga", 0.832, 0.6631, 0.5804], ["Ga", 0.8235, 0.1564, 0.5824], ["N", 0.1691, 0.665, 0.5698], ["N", 0.3314, 0.0012, 0.5692], ["N", 0.1647, 0.1637, 0.5723], ["N", 0.3305, 0.4931, 0.573], ["N", 0.4969, 0.8297, 0.5714], ["N", 0.5007, 0.3301, 0.5688], ["N", 0.6656, 0.6611, 0.5684], ["N", 0.8308, 0.9931, 0.5705], ["N", 0.6599, 0.1589, 0.5697], ["N", 0.8342, 0.4954, 0.5692], ["N", 0.9983, 0.8338, 0.5694], ["N", 0.998, 0.3267, 0.5718], ["Ga", 0.1678, 0.6666, 0.5292], ["Ga", 0.3341, 0.0012, 0.5291], ["Ga", 0.1662, 0.1664, 0.5307], ["Ga", 0.3326, 0.4986, 0.5309], ["Ga", 0.4992, 0.8331, 0.5303], ["Ga", 0.5001, 0.333, 0.529], ["Ga", 0.6661, 0.6659, 0.5287], ["Ga", 0.8334, 0.9985, 0.5298], ["Ga", 0.6651, 0.1651, 0.5294], ["Ga", 0.8334, 0.4992, 0.5289], ["Ga", 0.9999, 0.8346, 0.5291], ["Ga", 0.0005, 0.3321, 0.5301], ["N", 0.0, 0.5, 0.5162], ["N", 0.1667, 0.8333, 0.5162], ["N", 0.0, 0.0, 0.5162], ["N", 0.1667, 0.3333, 0.5162], ["N", 0.3333, 0.6667, 0.5162], ["N", 0.3333, 0.1667, 0.5162], ["N", 0.5, 0.5, 0.5162], ["N", 0.6667, 0.8333, 0.5162], ["N", 0.5, 0.0, 0.5162], ["N", 0.6667, 0.3333, 0.5162], ["N", 0.8333, 0.6667, 0.5162], ["N", 0.8333, 0.1667, 0.5162], ["Ga", 0.0, 0.5, 0.4755], ["Ga", 0.1667, 0.8333, 0.4755], ["Ga", 0.0, 0.0, 0.4755], ["Ga", 0.1667, 0.3333, 0.4755], ["Ga", 0.3333, 0.6667, 0.4755], ["Ga", 0.3333, 0.1667, 0.4755], ["Ga", 0.5, 0.5, 0.4755], ["Ga", 0.6667, 0.8333, 0.4755], ["Ga", 0.5, 0.0, 0.4755], ["Ga", 0.6667, 0.3333, 0.4755], ["Ga", 0.8333, 0.6667, 0.4755], ["Ga", 0.8333, 0.1667, 0.4755], ["N", 0.1667, 0.6667, 0.4622], ["N", 0.3333, 1.0, 0.4622], ["N", 0.1667, 0.1667, 0.4622], ["N", 0.3333, 0.5, 0.4622], ["N", 0.5, 0.8333, 0.4622], ["N", 0.5, 0.3333, 0.4622], ["N", 0.6667, 0.6667, 0.4622], ["N", 0.8333, 1.0, 0.4622], ["N", 0.6667, 0.1667, 0.4622], ["N", 0.8333, 0.5, 0.4622], ["N", 0.0, 0.8333, 0.4622], ["N", 1.0, 0.3333, 0.4622], ["Ga", 0.1667, 0.6667, 0.4215], ["Ga", 0.3333, 1.0, 0.4215], ["Ga", 0.1667, 0.1667, 0.4215], ["Ga", 0.3333, 0.5, 0.4215], ["Ga", 0.5, 0.8333, 0.4215], ["Ga", 0.5, 0.3333, 0.4215], ["Ga", 0.6667, 0.6667, 0.4215], ["Ga", 0.8333, 1.0, 0.4215], ["Ga", 0.6667, 0.1667, 0.4215], ["Ga", 0.8333, 0.5, 0.4215], ["Ga", 0.0, 0.8333, 0.4215], ["Ga", 1.0, 0.3333, 0.4215], ["N", 0.0, 0.5, 0.4082], ["N", 0.1667, 0.8333, 0.4082], ["N", 0.0, 0.0, 0.4082], ["N", 0.1667, 0.3333, 0.4082], ["N", 0.3333, 0.6667, 0.4082], ["N", 0.3333, 0.1667, 0.4082], ["N", 0.5, 0.5, 0.4082], ["N", 0.6667, 0.8333, 0.4082], ["N", 0.5, 0.0, 0.4082], ["N", 0.6667, 0.3333, 0.4082], ["N", 0.8333, 0.6667, 0.4082], ["N", 0.8333, 0.1667, 0.4082], ["Ga", 0.0, 0.5, 0.3675], ["Ga", 0.1667, 0.8333, 0.3675], ["Ga", 0.0, 0.0, 0.3675], ["Ga", 0.1667, 0.3333, 0.3675], ["Ga", 0.3333, 0.6667, 0.3675], ["Ga", 0.3333, 0.1667, 0.3675], ["Ga", 0.5, 0.5, 0.3675], ["Ga", 0.6667, 0.8333, 0.3675], ["Ga", 0.5, 0.0, 0.3675], ["Ga", 0.6667, 0.3333, 0.3675], ["Ga", 0.8333, 0.6667, 0.3675], ["Ga", 0.8333, 0.1667, 0.3675], ["N", 0.1667, 0.6667, 0.3542], ["N", 0.3333, 1.0, 0.3542], ["N", 0.1667, 0.1667, 0.3542], ["N", 0.3333, 0.5, 0.3542], ["N", 0.5, 0.8333, 0.3542], ["N", 0.5, 0.3333, 0.3542], ["N", 0.6667, 0.6667, 0.3542], ["N", 0.8333, 1.0, 0.3542], ["N", 0.6667, 0.1667, 0.3542], ["N", 0.8333, 0.5, 0.3542], ["N", 0.0, 0.8333, 0.3542], ["N", 1.0, 0.3333, 0.3542], ["H", 0.3333, 1.0, 0.333], ["H", 0.1667, 0.1667, 0.333], ["H", 0.3333, 0.5, 0.333], ["H", 0.5, 0.8333, 0.333], ["H", 0.6667, 0.6667, 0.333], ["H", 0.6667, 0.1667, 0.333], ["H", 0.8333, 0.5, 0.333], ["H", 0.0, 0.8333, 0.333], ["H", 1.0, 0.3333, 0.333], ["Ga", 0.0021, 0.5035, 0.9987], ["Ga", 0.1851, 0.8378, 0.9984], ["Ga", 0.0008, 0.004, 0.9987], ["Ga", 0.1638, 0.3329, 0.9993], ["Ga", 0.3338, 0.6637, 0.0026], ["Ga", 0.3253, 0.1664, 0.0002], ["Ga", 0.4983, 0.5004, 0.0021], ["Ga", 0.6682, 0.8357, 0.0017], ["Ga", 0.4779, 0.9898, 0.9994], ["Ga", 0.6667, 0.3335, 0.0001], ["Ga", 0.8367, 0.6668, 0.0011], ["Ga", 0.825, 0.1644, 0.9997], ["N", 0.1678, 0.6668, 0.0137], ["N", 0.3291, 0.0077, 0.016], ["N", 0.1619, 0.1668, 0.014], ["N", 0.332, 0.4976, 0.0151], ["N", 0.5011, 0.8357, 0.0133], ["N", 0.4985, 0.3322, 0.012], ["N", 0.6689, 0.668, 0.0139], ["N", 0.834, 0.0026, 0.0133], ["N", 0.6547, 0.1599, 0.0119], ["N", 0.8324, 0.4988, 0.0136], ["N", 0.0078, 0.8359, 0.0101], ["N", 0.9934, 0.332, 0.012], ["Ga", 0.1663, 0.6668, 0.0541], ["Ga", 0.3327, 0.0009, 0.055], ["Ga", 0.1663, 0.1668, 0.054], ["Ga", 0.3326, 0.499, 0.0548], ["Ga", 0.5004, 0.8343, 0.0542], ["Ga", 0.4994, 0.3322, 0.0537], ["Ga", 0.6669, 0.6668, 0.0545], ["Ga", 0.8344, 0.001, 0.054], ["Ga", 0.6646, 0.1653, 0.0534], ["Ga", 0.8336, 0.4997, 0.0541], ["Ga", 0.0026, 0.8349, 0.0528], ["Ga", 0.9996, 0.3335, 0.0532], ["N", 0.0, 0.5, 0.0673], ["N", 0.1667, 0.8333, 0.0673], ["N", 0.0, 0.0, 0.0673], ["N", 0.1667, 0.3333, 0.0673], ["N", 0.3333, 0.6667, 0.0673], ["N", 0.3333, 0.1667, 0.0673], ["N", 0.5, 0.5, 0.0673], ["N", 0.6667, 0.8333, 0.0673], ["N", 0.5, 0.0, 0.0673], ["N", 0.6667, 0.3333, 0.0673], ["N", 0.8333, 0.6667, 0.0673], ["N", 0.8333, 0.1667, 0.0673], ["Ga", 0.0, 0.5, 0.108], ["Ga", 0.1667, 0.8333, 0.108], ["Ga", 0.0, 0.0, 0.108], ["Ga", 0.1667, 0.3333, 0.108], ["Ga", 0.3333, 0.6667, 0.108], ["Ga", 0.3333, 0.1667, 0.108], ["Ga", 0.5, 0.5, 0.108], ["Ga", 0.6667, 0.8333, 0.108], ["Ga", 0.5, 0.0, 0.108], ["Ga", 0.6667, 0.3333, 0.108], ["Ga", 0.8333, 0.6667, 0.108], ["Ga", 0.8333, 0.1667, 0.108], ["N", 0.1667, 0.6667, 0.1213], ["N", 0.3333, 1.0, 0.1213], ["N", 0.1667, 0.1667, 0.1213], ["N", 0.3333, 0.5, 0.1213], ["N", 0.5, 0.8333, 0.1213], ["N", 0.5, 0.3333, 0.1213], ["N", 0.6667, 0.6667, 0.1213], ["N", 0.8333, 1.0, 0.1213], ["N", 0.6667, 0.1667, 0.1213], ["N", 0.8333, 0.5, 0.1213], ["N", 0.0, 0.8333, 0.1213], ["N", 1.0, 0.3333, 0.1213], ["Ga", 0.1667, 0.6667, 0.1621], ["Ga", 0.3333, 1.0, 0.1621], ["Ga", 0.1667, 0.1667, 0.1621], ["Ga", 0.3333, 0.5, 0.1621], ["Ga", 0.5, 0.8333, 0.1621], ["Ga", 0.5, 0.3333, 0.1621], ["Ga", 0.6667, 0.6667, 0.1621], ["Ga", 0.8333, 1.0, 0.1621], ["Ga", 0.6667, 0.1667, 0.1621], ["Ga", 0.8333, 0.5, 0.1621], ["Ga", 0.0, 0.8333, 0.1621], ["Ga", 1.0, 0.3333, 0.1621], ["N", 0.0, 0.5, 0.1754], ["N", 0.1667, 0.8333, 0.1754], ["N", 0.0, 0.0, 0.1754], ["N", 0.1667, 0.3333, 0.1754], ["N", 0.3333, 0.6667, 0.1754], ["N", 0.3333, 0.1667, 0.1754], ["N", 0.5, 0.5, 0.1754], ["N", 0.6667, 0.8333, 0.1754], ["N", 0.5, 0.0, 0.1754], ["N", 0.6667, 0.3333, 0.1754], ["N", 0.8333, 0.6667, 0.1754], ["N", 0.8333, 0.1667, 0.1754], ["Ga", 0.0, 0.5, 0.2161], ["Ga", 0.1667, 0.8333, 0.2161], ["Ga", 0.0, 0.0, 0.2161], ["Ga", 0.1667, 0.3333, 0.2161], ["Ga", 0.3333, 0.6667, 0.2161], ["Ga", 0.3333, 0.1667, 0.2161], ["Ga", 0.5, 0.5, 0.2161], ["Ga", 0.6667, 0.8333, 0.2161], ["Ga", 0.5, 0.0, 0.2161], ["Ga", 0.6667, 0.3333, 0.2161], ["Ga", 0.8333, 0.6667, 0.2161], ["Ga", 0.8333, 0.1667, 0.2161], ["N", 0.1667, 0.6667, 0.2294], ["N", 0.3333, 1.0, 0.2294], ["N", 0.1667, 0.1667, 0.2294], ["N", 0.3333, 0.5, 0.2294], ["N", 0.5, 0.8333, 0.2294], ["N", 0.5, 0.3333, 0.2294], ["N", 0.6667, 0.6667, 0.2294], ["N", 0.8333, 1.0, 0.2294], ["N", 0.6667, 0.1667, 0.2294], ["N", 0.8333, 0.5, 0.2294], ["N", 0.0, 0.8333, 0.2294], ["N", 1.0, 0.3333, 0.2294], ["H", 0.3333, 1.0, 0.2506], ["H", 0.1667, 0.1667, 0.2506], ["H", 0.3333, 0.5, 0.2506], ["H", 0.5, 0.8333, 0.2506], ["H", 0.6667, 0.6667, 0.2506], ["H", 0.6667, 0.1667, 0.2506], ["H", 0.8333, 0.5, 0.2506], ["H", 0.0, 0.8333, 0.2506], ["H", 1.0, 0.3333, 0.2506], ["Al", 0.6685, 0.6656, 0.9509], ["O", 0.8726, 0.2766, 0.6615], ["O", 0.6295, 0.7587, 0.6189], ["Ga", 0.2697, 0.3402, 0.781], ["O", 0.9814, 0.2677, 0.7157], ["N", 0.4062, 0.0522, 0.7997], ["O", 0.5014, 0.1097, 0.9278], ["Ga", 0.5846, 0.7302, 0.7977], ["Al", 0.2399, 0.8186, 0.8883], ["Ga", 0.0381, 0.5911, 0.836], ["O", 0.579, 0.5077, 0.715], ["Ga", 0.3805, 0.7961, 0.9425], ["O", 0.5885, 0.8926, 0.6608], ["Ga", 0.3143, 0.0142, 0.9402], ["O", 0.4064, 0.3343, 0.6678], ["N", 0.3568, 0.5301, 0.9121], ["O", 0.9652, 0.6948, 0.8206], ["Al", 0.5907, 0.5361, 0.7533], ["Al", 0.8991, 0.8078, 0.8358], ["Al", 0.7158, 0.214, 0.6417], ["Ga", 0.2274, 0.0448, 0.7059], ["O", 0.2886, 0.1397, 0.9613], ["O", 0.0018, 0.1859, 0.8543], ["O", 0.9329, 0.0489, 0.7566], ["Ga", 0.6943, 0.552, 0.8913], ["Ga", 0.6852, 0.633, 0.6402], ["N", 0.4196, 0.9574, 0.8659], ["O", 0.7261, 0.7574, 0.8211], ["O", 0.6787, 0.4777, 0.6618], ["O", 0.355, 0.6509, 0.9649], ["N", 0.1918, 0.0416, 0.665], ["Ga", 0.5074, 0.9868, 0.6777], ["Ga", 0.1624, 0.3213, 0.7265], ["Al", 0.3004, 0.6011, 0.7243], ["Ga", 0.9952, 0.9103, 0.6581], ["Ga", 0.9457, 0.1583, 0.6429], ["O", 0.1063, 0.5397, 0.6756], ["N", 0.2215, 0.4598, 0.7571], ["O", 0.3249, 0.6422, 0.6258], ["Ga", 0.5444, 0.0793, 0.7376], ["O", 0.9947, 0.9623, 0.8113], ["O", 0.8479, 0.6618, 0.6187], ["N", 0.5162, 0.7144, 0.8631], ["Ga", 0.1571, 0.0396, 0.8855], ["Ga", 0.2432, 0.22, 0.6476], ["N", 0.7494, 0.5529, 0.7667], ["Al", 0.0013, 0.6706, 0.6318], ["Ga", 0.7859, 0.4157, 0.7527], ["Al", 0.4943, 0.7331, 0.6419], ["O", 0.0049, 0.9434, 0.8614], ["O", 0.2224, 0.1527, 0.7741], ["O", 0.79, 0.1291, 0.6205], ["O", 0.2498, 0.745, 0.7726], ["Al", 0.4524, 0.4873, 0.6881], ["Ga", 0.9245, 0.6618, 0.7811], ["Ga", 0.3673, 0.0549, 0.8361], ["Ga", 0.1516, 0.493, 0.6417], ["O", 0.3158, 0.868, 0.6724], ["Al", 0.3429, 0.4999, 0.9496], ["N", 0.1898, 0.215, 0.9027], ["N", 0.1922, 0.3466, 0.9616], ["O", 0.7677, 0.6509, 0.8599], ["O", 0.5091, 0.5257, 0.9631], ["N", 0.3512, 0.0404, 0.7367], ["O", 0.8696, 0.0448, 0.9086], ["Ga", 0.7196, 0.4845, 0.6978], ["Ga", 0.5441, 0.0231, 0.8983], ["Ga", 0.3423, 0.5977, 0.832], ["O", 0.919, 0.4081, 0.8501], ["N", 0.4649, 0.7938, 0.8126], ["O", 0.4462, 0.9732, 0.622], ["O", 0.1394, 0.1483, 0.7163], ["N", 0.2108, 0.941, 0.9076], ["Ga", 0.8618, 0.371, 0.8861], ["O", 0.0208, 0.3768, 0.9018], ["Ga", 0.7304, 0.8832, 0.679], ["O", 0.2426, 0.4526, 0.8626], ["N", 0.3343, 0.8992, 0.9679], ["Ga", 0.4162, 0.8938, 0.7878], ["Ga", 0.1964, 0.5395, 0.8965], ["O", 0.1469, 0.8307, 0.6188], ["Al", 0.6012, 0.619, 0.8456], ["O", 0.7238, 0.2012, 0.9009], ["O", 0.8065, 0.6417, 0.9618], ["O", 0.5532, 0.9399, 0.7603], ["Ga", 0.0429, 0.9967, 0.7739], ["Ga", 0.9311, 0.0714, 0.7189], ["Al", 0.1449, 0.5549, 0.7774], ["O", 0.0092, 0.5435, 0.9616], ["O", 0.293, 0.4599, 0.7029], ["O", 0.1145, 0.8518, 0.7111], ["O", 0.2436, 0.7076, 0.9146], ["O", 0.023, 0.528, 0.6208], ["O", 0.9699, 0.5156, 0.7733], ["Ga", 0.1633, 0.1886, 0.9437], ["Ga", 0.8517, 0.5151, 0.9462], ["O", 0.1471, 0.669, 0.8676], ["Ga", 0.0821, 0.3567, 0.8357], ["O", 0.5248, 0.626, 0.6646], ["O", 0.4459, 0.377, 0.7676], ["O", 0.2576, 0.1227, 0.8501], ["O", 0.8062, 0.7808, 0.6648], ["Al", 0.3379, 0.3948, 0.8865], ["N", 0.1559, 0.5332, 0.8164], ["O", 0.4658, 0.7242, 0.7162], ["O", 0.7741, 0.1246, 0.9611], ["O", 0.6651, 0.3105, 0.6201], ["O", 0.6627, 0.6662, 0.9149], ["O", 0.0554, 0.8352, 0.7669], ["O", 0.0186, 0.7285, 0.6653], ["O", 0.7045, 0.8308, 0.9631], ["O", 0.8073, 0.4873, 0.9074], ["O", 0.5923, 0.7011, 0.761], ["O", 0.9162, 0.0464, 0.6754], ["Al", 0.1479, 0.733, 0.6888], ["O", 0.5677, 0.1658, 0.6635], ["O", 0.7566, 0.8981, 0.7167], ["O", 0.1935, 0.6783, 0.721], ["Ga", 0.6846, 0.1978, 0.9398], ["O", 0.6164, 0.2431, 0.7572], ["O", 0.3623, 0.1877, 0.6223], ["O", 0.7039, 0.3455, 0.9608], ["O", 0.47, 0.5484, 0.8174], ["Al", 0.5996, 0.8427, 0.7364], ["Ga", 0.1993, 0.8365, 0.744], ["Ga", 0.4039, 0.1734, 0.7692], ["N", 0.8333, 0.4348, 0.7144], ["O", 0.9862, 0.011, 0.6247], ["Al", 0.0885, 0.1018, 0.8346], ["Al", 0.5352, 0.3317, 0.6415], ["Ga", 0.5001, 0.8597, 0.8485], ["Ga", 0.8212, 0.9988, 0.9437], ["Ga", 0.5196, 0.7109, 0.9018], ["O", 0.1635, 0.2725, 0.814], ["O", 0.9945, 0.0369, 0.9602], ["O", 0.6095, 0.0233, 0.7093], ["N", 0.5431, 0.8762, 0.9194], ["Ga", 0.9408, 0.3827, 0.6933], ["N", 0.1379, 0.311, 0.6314], ["Ga", 0.296, 0.9693, 0.6409], ["O", 0.5141, 0.4562, 0.8735], ["O", 0.5442, 0.4755, 0.6197], ["Ga", 0.0096, 0.1986, 0.8931]]}, "structure_after_r2scan": {"lattice_angstrom": [[9.567, 5.524, 0.0], [-9.567, 5.524, 0.0], [0.0, 0.0, 48.081]], "sites_fractional": [["Ga", 0.9995, 0.4971, 0.5822], ["Ga", 0.1656, 0.8331, 0.5808], ["Ga", 0.9953, 0.9941, 0.5859], ["Ga", 0.1616, 0.3248, 0.5882], ["Ga", 0.3315, 0.6623, 0.5854], ["Ga", 0.3364, 0.1679, 0.5833], ["Ga", 0.5041, 0.4947, 0.584], ["Ga", 0.6622, 0.8232, 0.5831], ["Ga", 0.4897, 0.9944, 0.5852], ["Ga", 0.6656, 0.3293, 0.5819], ["Ga", 0.831, 0.6626, 0.5808], ["Ga", 0.8225, 0.1557, 0.5824], ["N", 0.1685, 0.6643, 0.5699], ["N", 0.3298, 0.0004, 0.5692], ["N", 0.164, 0.1634, 0.5723], ["N", 0.3303, 0.4926, 0.573], ["N", 0.4959, 0.829, 0.5713], ["N", 0.5001, 0.3294, 0.5688], ["N", 0.6648, 0.6602, 0.5685], ["N", 0.8295, 0.9924, 0.5706], ["N", 0.6589, 0.1581, 0.5697], ["N", 0.8338, 0.4956, 0.5692], ["N", 0.9972, 0.8329, 0.5694], ["N", 0.9972, 0.3265, 0.5719], ["Ga", 0.1678, 0.6666, 0.5294], ["Ga", 0.3339, 0.001, 0.5293], ["Ga", 0.1662, 0.1665, 0.5308], ["Ga", 0.3326, 0.4985, 0.531], ["Ga", 0.4992, 0.833, 0.5304], ["Ga", 0.4999, 0.333, 0.5291], ["Ga", 0.6661, 0.6657, 0.5289], ["Ga", 0.8331, 0.9984, 0.5299], ["Ga", 0.6649, 0.165, 0.5295], ["Ga", 0.8333, 0.4993, 0.529], ["Ga", 0.9996, 0.8344, 0.5293], ["Ga", 0.0005, 0.3322, 0.5303], ["N", 0.0, 0.5, 0.5162], ["N", 0.1667, 0.8333, 0.5162], ["N", 0.0, 0.0, 0.5162], ["N", 0.1667, 0.3333, 0.5162], ["N", 0.3333, 0.6667, 0.5162], ["N", 0.3333, 0.1667, 0.5162], ["N", 0.5, 0.5, 0.5162], ["N", 0.6667, 0.8333, 0.5162], ["N", 0.5, 0.0, 0.5162], ["N", 0.6667, 0.3333, 0.5162], ["N", 0.8333, 0.6667, 0.5162], ["N", 0.8333, 0.1667, 0.5162], ["Ga", 0.0, 0.5, 0.4755], ["Ga", 0.1667, 0.8333, 0.4755], ["Ga", 0.0, 0.0, 0.4755], ["Ga", 0.1667, 0.3333, 0.4755], ["Ga", 0.3333, 0.6667, 0.4755], ["Ga", 0.3333, 0.1667, 0.4755], ["Ga", 0.5, 0.5, 0.4755], ["Ga", 0.6667, 0.8333, 0.4755], ["Ga", 0.5, 0.0, 0.4755], ["Ga", 0.6667, 0.3333, 0.4755], ["Ga", 0.8333, 0.6667, 0.4755], ["Ga", 0.8333, 0.1667, 0.4755], ["N", 0.1667, 0.6667, 0.4622], ["N", 0.3333, 1.0, 0.4622], ["N", 0.1667, 0.1667, 0.4622], ["N", 0.3333, 0.5, 0.4622], ["N", 0.5, 0.8333, 0.4622], ["N", 0.5, 0.3333, 0.4622], ["N", 0.6667, 0.6667, 0.4622], ["N", 0.8333, 1.0, 0.4622], ["N", 0.6667, 0.1667, 0.4622], ["N", 0.8333, 0.5, 0.4622], ["N", 0.0, 0.8333, 0.4622], ["N", 1.0, 0.3333, 0.4622], ["Ga", 0.1667, 0.6667, 0.4215], ["Ga", 0.3333, 1.0, 0.4215], ["Ga", 0.1667, 0.1667, 0.4215], ["Ga", 0.3333, 0.5, 0.4215], ["Ga", 0.5, 0.8333, 0.4215], ["Ga", 0.5, 0.3333, 0.4215], ["Ga", 0.6667, 0.6667, 0.4215], ["Ga", 0.8333, 1.0, 0.4215], ["Ga", 0.6667, 0.1667, 0.4215], ["Ga", 0.8333, 0.5, 0.4215], ["Ga", 0.0, 0.8333, 0.4215], ["Ga", 1.0, 0.3333, 0.4215], ["N", 0.0, 0.5, 0.4082], ["N", 0.1667, 0.8333, 0.4082], ["N", 0.0, 0.0, 0.4082], ["N", 0.1667, 0.3333, 0.4082], ["N", 0.3333, 0.6667, 0.4082], ["N", 0.3333, 0.1667, 0.4082], ["N", 0.5, 0.5, 0.4082], ["N", 0.6667, 0.8333, 0.4082], ["N", 0.5, 0.0, 0.4082], ["N", 0.6667, 0.3333, 0.4082], ["N", 0.8333, 0.6667, 0.4082], ["N", 0.8333, 0.1667, 0.4082], ["Ga", 0.0, 0.5, 0.3675], ["Ga", 0.1667, 0.8333, 0.3675], ["Ga", 0.0, 0.0, 0.3675], ["Ga", 0.1667, 0.3333, 0.3675], ["Ga", 0.3333, 0.6667, 0.3675], ["Ga", 0.3333, 0.1667, 0.3675], ["Ga", 0.5, 0.5, 0.3675], ["Ga", 0.6667, 0.8333, 0.3675], ["Ga", 0.5, 0.0, 0.3675], ["Ga", 0.6667, 0.3333, 0.3675], ["Ga", 0.8333, 0.6667, 0.3675], ["Ga", 0.8333, 0.1667, 0.3675], ["N", 0.1667, 0.6667, 0.3542], ["N", 0.3333, 1.0, 0.3542], ["N", 0.1667, 0.1667, 0.3542], ["N", 0.3333, 0.5, 0.3542], ["N", 0.5, 0.8333, 0.3542], ["N", 0.5, 0.3333, 0.3542], ["N", 0.6667, 0.6667, 0.3542], ["N", 0.8333, 1.0, 0.3542], ["N", 0.6667, 0.1667, 0.3542], ["N", 0.8333, 0.5, 0.3542], ["N", 0.0, 0.8333, 0.3542], ["N", 1.0, 0.3333, 0.3542], ["H", 0.3333, 1.0, 0.333], ["H", 0.1667, 0.1667, 0.333], ["H", 0.3333, 0.5, 0.333], ["H", 0.5, 0.8333, 0.333], ["H", 0.6667, 0.6667, 0.333], ["H", 0.6667, 0.1667, 0.333], ["H", 0.8333, 0.5, 0.333], ["H", 0.0, 0.8333, 0.333], ["H", 1.0, 0.3333, 0.333], ["Ga", 0.0063, 0.5076, 0.9988], ["Ga", 0.1904, 0.8423, 0.9981], ["Ga", 0.0028, 0.0087, 0.9977], ["Ga", 0.1682, 0.3377, 0.9989], ["Ga", 0.3384, 0.6682, 0.0023], ["Ga", 0.3276, 0.1692, 1.0], ["Ga", 0.5021, 0.5039, 0.0018], ["Ga", 0.6718, 0.8396, 0.0018], ["Ga", 0.4829, 0.9954, 0.9995], ["Ga", 0.6713, 0.3386, 0.0001], ["Ga", 0.8412, 0.6715, 0.0015], ["Ga", 0.8287, 0.1677, 0.9995], ["N", 0.1726, 0.6711, 0.0136], ["N", 0.3327, 0.0114, 0.016], ["N", 0.1646, 0.1703, 0.0137], ["N", 0.3363, 0.502, 0.015], ["N", 0.5047, 0.84, 0.0135], ["N", 0.5016, 0.3353, 0.0119], ["N", 0.6724, 0.6715, 0.014], ["N", 0.8372, 0.0064, 0.0134], ["N", 0.659, 0.1648, 0.0119], ["N", 0.8368, 0.5033, 0.0138], ["N", 0.0121, 0.8413, 0.0099], ["N", 0.997, 0.3356, 0.0119], ["Ga", 0.1669, 0.6674, 0.054], ["Ga", 0.333, 0.0014, 0.0551], ["Ga", 0.1663, 0.1671, 0.0537], ["Ga", 0.333, 0.4995, 0.0547], ["Ga", 0.5008, 0.8347, 0.0542], ["Ga", 0.4997, 0.3326, 0.0536], ["Ga", 0.6674, 0.6672, 0.0545], ["Ga", 0.8349, 0.0016, 0.0539], ["Ga", 0.6649, 0.1657, 0.0533], ["Ga", 0.8342, 0.5002, 0.0542], ["Ga", 0.0035, 0.8361, 0.0527], ["Ga", 0.9999, 0.3338, 0.0531], ["N", 0.0, 0.5, 0.0673], ["N", 0.1667, 0.8333, 0.0673], ["N", 0.0, 0.0, 0.0673], ["N", 0.1667, 0.3333, 0.0673], ["N", 0.3333, 0.6667, 0.0673], ["N", 0.3333, 0.1667, 0.0673], ["N", 0.5, 0.5, 0.0673], ["N", 0.6667, 0.8333, 0.0673], ["N", 0.5, 0.0, 0.0673], ["N", 0.6667, 0.3333, 0.0673], ["N", 0.8333, 0.6667, 0.0673], ["N", 0.8333, 0.1667, 0.0673], ["Ga", 0.0, 0.5, 0.108], ["Ga", 0.1667, 0.8333, 0.108], ["Ga", 0.0, 0.0, 0.108], ["Ga", 0.1667, 0.3333, 0.108], ["Ga", 0.3333, 0.6667, 0.108], ["Ga", 0.3333, 0.1667, 0.108], ["Ga", 0.5, 0.5, 0.108], ["Ga", 0.6667, 0.8333, 0.108], ["Ga", 0.5, 0.0, 0.108], ["Ga", 0.6667, 0.3333, 0.108], ["Ga", 0.8333, 0.6667, 0.108], ["Ga", 0.8333, 0.1667, 0.108], ["N", 0.1667, 0.6667, 0.1213], ["N", 0.3333, 1.0, 0.1213], ["N", 0.1667, 0.1667, 0.1213], ["N", 0.3333, 0.5, 0.1213], ["N", 0.5, 0.8333, 0.1213], ["N", 0.5, 0.3333, 0.1213], ["N", 0.6667, 0.6667, 0.1213], ["N", 0.8333, 1.0, 0.1213], ["N", 0.6667, 0.1667, 0.1213], ["N", 0.8333, 0.5, 0.1213], ["N", 0.0, 0.8333, 0.1213], ["N", 1.0, 0.3333, 0.1213], ["Ga", 0.1667, 0.6667, 0.1621], ["Ga", 0.3333, 1.0, 0.1621], ["Ga", 0.1667, 0.1667, 0.1621], ["Ga", 0.3333, 0.5, 0.1621], ["Ga", 0.5, 0.8333, 0.1621], ["Ga", 0.5, 0.3333, 0.1621], ["Ga", 0.6667, 0.6667, 0.1621], ["Ga", 0.8333, 1.0, 0.1621], ["Ga", 0.6667, 0.1667, 0.1621], ["Ga", 0.8333, 0.5, 0.1621], ["Ga", 0.0, 0.8333, 0.1621], ["Ga", 1.0, 0.3333, 0.1621], ["N", 0.0, 0.5, 0.1754], ["N", 0.1667, 0.8333, 0.1754], ["N", 0.0, 0.0, 0.1754], ["N", 0.1667, 0.3333, 0.1754], ["N", 0.3333, 0.6667, 0.1754], ["N", 0.3333, 0.1667, 0.1754], ["N", 0.5, 0.5, 0.1754], ["N", 0.6667, 0.8333, 0.1754], ["N", 0.5, 0.0, 0.1754], ["N", 0.6667, 0.3333, 0.1754], ["N", 0.8333, 0.6667, 0.1754], ["N", 0.8333, 0.1667, 0.1754], ["Ga", 0.0, 0.5, 0.2161], ["Ga", 0.1667, 0.8333, 0.2161], ["Ga", 0.0, 0.0, 0.2161], ["Ga", 0.1667, 0.3333, 0.2161], ["Ga", 0.3333, 0.6667, 0.2161], ["Ga", 0.3333, 0.1667, 0.2161], ["Ga", 0.5, 0.5, 0.2161], ["Ga", 0.6667, 0.8333, 0.2161], ["Ga", 0.5, 0.0, 0.2161], ["Ga", 0.6667, 0.3333, 0.2161], ["Ga", 0.8333, 0.6667, 0.2161], ["Ga", 0.8333, 0.1667, 0.2161], ["N", 0.1667, 0.6667, 0.2294], ["N", 0.3333, 1.0, 0.2294], ["N", 0.1667, 0.1667, 0.2294], ["N", 0.3333, 0.5, 0.2294], ["N", 0.5, 0.8333, 0.2294], ["N", 0.5, 0.3333, 0.2294], ["N", 0.6667, 0.6667, 0.2294], ["N", 0.8333, 1.0, 0.2294], ["N", 0.6667, 0.1667, 0.2294], ["N", 0.8333, 0.5, 0.2294], ["N", 0.0, 0.8333, 0.2294], ["N", 1.0, 0.3333, 0.2294], ["H", 0.3333, 1.0, 0.2506], ["H", 0.1667, 0.1667, 0.2506], ["H", 0.3333, 0.5, 0.2506], ["H", 0.5, 0.8333, 0.2506], ["H", 0.6667, 0.6667, 0.2506], ["H", 0.6667, 0.1667, 0.2506], ["H", 0.8333, 0.5, 0.2506], ["H", 0.0, 0.8333, 0.2506], ["H", 1.0, 0.3333, 0.2506], ["Al", 0.6776, 0.673, 0.9513], ["O", 0.8749, 0.2806, 0.6616], ["O", 0.6254, 0.7554, 0.6187], ["Ga", 0.2775, 0.3473, 0.7805], ["O", 0.984, 0.2698, 0.7155], ["N", 0.416, 0.0612, 0.7997], ["O", 0.5112, 0.1192, 0.9277], ["Ga", 0.5988, 0.7419, 0.7979], ["Al", 0.2581, 0.8345, 0.8877], ["Ga", 0.0515, 0.6028, 0.8362], ["O", 0.5816, 0.5099, 0.7153], ["Ga", 0.4009, 0.8114, 0.9428], ["O", 0.5865, 0.8921, 0.6606], ["Ga", 0.3234, 0.0228, 0.9399], ["O", 0.4072, 0.332, 0.6682], ["N", 0.3718, 0.5446, 0.9122], ["O", 0.9782, 0.7063, 0.8208], ["Al", 0.5976, 0.5415, 0.7536], ["Al", 0.9138, 0.8207, 0.8359], ["Al", 0.72, 0.2195, 0.6416], ["Ga", 0.228, 0.0459, 0.7057], ["O", 0.2906, 0.1427, 0.9613], ["O", 0.0174, 0.1999, 0.8545], ["O", 0.9375, 0.0532, 0.7567], ["Ga", 0.7095, 0.5673, 0.8915], ["Ga", 0.6828, 0.6309, 0.6407], ["N", 0.4375, 0.9721, 0.8661], ["O", 0.7417, 0.7718, 0.8211], ["O", 0.6796, 0.4781, 0.6623], ["O", 0.3674, 0.6612, 0.9648], ["N", 0.1903, 0.041, 0.6648], ["Ga", 0.5067, 0.9903, 0.6768], ["Ga", 0.1642, 0.3233, 0.7266], ["Al", 0.3046, 0.6037, 0.7243], ["Ga", 0.9932, 0.9123, 0.6581], ["Ga", 0.9468, 0.1605, 0.643], ["O", 0.1083, 0.5416, 0.6757], ["N", 0.2262, 0.4641, 0.7569], ["O", 0.324, 0.6412, 0.6257], ["Ga", 0.5493, 0.0855, 0.7365], ["O", 0.0081, 0.9746, 0.8115], ["O", 0.8466, 0.6617, 0.6189], ["N", 0.5343, 0.7319, 0.8638], ["Ga", 0.1713, 0.054, 0.8857], ["Ga", 0.2444, 0.2204, 0.6477], ["N", 0.7579, 0.5611, 0.7664], ["Al", 0.999, 0.6695, 0.6325], ["Ga", 0.793, 0.4222, 0.7529], ["Al", 0.4926, 0.7312, 0.6422], ["O", 0.02, 0.9572, 0.8614], ["O", 0.2288, 0.1603, 0.7728], ["O", 0.7912, 0.1319, 0.6206], ["O", 0.2584, 0.7525, 0.7728], ["Al", 0.4538, 0.4856, 0.6884], ["Ga", 0.9318, 0.6689, 0.7814], ["Ga", 0.3828, 0.068, 0.8362], ["Ga", 0.1512, 0.4928, 0.6419], ["O", 0.3151, 0.8691, 0.6723], ["Al", 0.3522, 0.5087, 0.9493], ["N", 0.2028, 0.2285, 0.9028], ["N", 0.2011, 0.3554, 0.9614], ["O", 0.7839, 0.6677, 0.8604], ["O", 0.5176, 0.5317, 0.963], ["N", 0.3557, 0.045, 0.7363], ["O", 0.8812, 0.0606, 0.908], ["Ga", 0.7243, 0.4898, 0.6983], ["Ga", 0.5628, 0.038, 0.8984], ["Ga", 0.3564, 0.6133, 0.8314], ["O", 0.9289, 0.4235, 0.8505], ["N", 0.4786, 0.8068, 0.8126], ["O", 0.4401, 0.9693, 0.6216], ["O", 0.1405, 0.1505, 0.7156], ["N", 0.2201, 0.95, 0.9075], ["Ga", 0.8776, 0.3872, 0.8866], ["O", 0.0378, 0.3942, 0.9015], ["Ga", 0.7299, 0.887, 0.6791], ["O", 0.2596, 0.4681, 0.8625], ["N", 0.3451, 0.9086, 0.9678], ["Ga", 0.4255, 0.9027, 0.7876], ["Ga", 0.2146, 0.5567, 0.8957], ["O", 0.1426, 0.8291, 0.6188], ["Al", 0.6172, 0.6356, 0.8461], ["O", 0.738, 0.2182, 0.9015], ["O", 0.8161, 0.6507, 0.9623], ["O", 0.5592, 0.9463, 0.7593], ["Ga", 0.0502, 0.0037, 0.7738], ["Ga", 0.933, 0.0744, 0.719], ["Al", 0.1525, 0.5624, 0.7774], ["O", 0.0175, 0.5497, 0.9618], ["O", 0.2959, 0.4615, 0.7031], ["O", 0.1179, 0.8538, 0.7113], ["O", 0.2706, 0.7283, 0.9138], ["O", 0.0226, 0.5284, 0.6209], ["O", 0.9777, 0.5232, 0.7735], ["Ga", 0.1659, 0.1947, 0.9437], ["Ga", 0.8621, 0.5264, 0.9463], ["O", 0.166, 0.684, 0.8671], ["Ga", 0.101, 0.3692, 0.8356], ["O", 0.5223, 0.6227, 0.6645], ["O", 0.4542, 0.3845, 0.7681], ["O", 0.2732, 0.1354, 0.8503], ["O", 0.8036, 0.7828, 0.6647], ["Al", 0.3533, 0.4094, 0.8867], ["N", 0.1682, 0.5436, 0.8164], ["O", 0.4697, 0.7286, 0.7165], ["O", 0.7789, 0.133, 0.9611], ["O", 0.6702, 0.315, 0.6198], ["O", 0.6782, 0.6801, 0.9154], ["O", 0.0624, 0.8422, 0.767], ["O", 0.0169, 0.7275, 0.666], ["O", 0.7091, 0.8359, 0.9636], ["O", 0.8223, 0.5031, 0.9078], ["O", 0.5992, 0.7067, 0.7612], ["O", 0.9163, 0.0482, 0.6751], ["Al", 0.1481, 0.7337, 0.6893], ["O", 0.5661, 0.1705, 0.6619], ["O", 0.7578, 0.9037, 0.7168], ["O", 0.197, 0.68, 0.7212], ["Ga", 0.6931, 0.2104, 0.9401], ["O", 0.6206, 0.2498, 0.7563], ["O", 0.3623, 0.1884, 0.6222], ["O", 0.7125, 0.3572, 0.9611], ["O", 0.4855, 0.5635, 0.8181], ["Al", 0.6033, 0.8423, 0.7372], ["Ga", 0.2051, 0.8413, 0.7441], ["Ga", 0.4107, 0.1799, 0.7687], ["N", 0.8403, 0.4427, 0.7146], ["O", 0.9844, 0.0105, 0.6244], ["Al", 0.1029, 0.1129, 0.8349], ["Al", 0.5369, 0.328, 0.6422], ["Ga", 0.5193, 0.8758, 0.8485], ["Ga", 0.8124, 0.0014, 0.9419], ["Ga", 0.5371, 0.7258, 0.9023], ["O", 0.1797, 0.2825, 0.8143], ["O", 0.9937, 0.045, 0.9596], ["O", 0.6157, 0.0378, 0.7073], ["N", 0.5707, 0.8958, 0.9206], ["Ga", 0.9437, 0.3862, 0.6936], ["N", 0.1379, 0.3115, 0.6312], ["Ga", 0.2918, 0.9675, 0.6409], ["O", 0.53, 0.4719, 0.8738], ["O", 0.5448, 0.4729, 0.6199], ["Ga", 0.0241, 0.2145, 0.8932]]}, "definitions": "The barrier for holes is the channel's valence edge less the insulator's, and that for electrons is the insulator's conduction edge less the channel's. By our own rule, the glass's valence edge passes over one filled level for every 20 anions, which in oxides usually puts it 0.2 to 0.7 eV under the highest, and with nitrogen can put it further. Its conduction edge passes over up to as many empty levels that are spread over fewer than ten atoms.", "run_times": ["r²SCAN and HSE06 on the channel's crystal (4 atoms): 11 s on 16 vCPUs (Intel Xeon).", "melt, quench and vibrations of the glass with PET-MAD, 6 runs (125 atoms): 2,813 to 3,602 s each on 4 vCPUs (AMD EPYC).", "r²SCAN relaxation of the glass in the DFT code, 6 runs (125 atoms): 126 to 528 s each on 16 vCPUs (AMD EPYC, Intel Xeon).", "levels of the glass in the DFT code, once with HSE06 and twice with dielectric-dependent PBE0, 6 runs (125 atoms): 304 to 1,065 s each on 16 vCPUs (AMD EPYC, Intel Xeon).", "melt and quench of the insulator on the channel with PET-MAD, 10 runs (311 atoms): 1,189 to 2,128 s each on 16 vCPUs (AMD EPYC).", "r²SCAN relaxation of the stack in the DFT code, 10 runs (401 atoms): 389 to 1,259 s each on 16 vCPUs (AMD EPYC, Intel Xeon)."]}